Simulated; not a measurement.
{"formula": "WMo2Cr", "space_group": "F-43m", "property": "orbital make-up of the electronic states", "method": {"name": "r²SCAN, with Löwdin's projections of the states", "program": "our DFT code", "known_error": "In our tests on 61 crystals, our DFT code and VASP agreed within 0.05 eV on a centre and 1 point on a share nine times in ten, but another choice of orbitals often changes a share by 10 to 60% of itself, and typically moves a centre by 0.1 eV, or by 0.3 for an early metal's d and 0.7 for a metal's p."}, "notes": ["Our DFT code projects the states on free atoms' orbitals, made orthogonal by Löwdin's method, and our own script averages over energy, so counts and shares are approximate.", "A shell's centre is the mean energy of the middle 80% of its filled states, over all its element's atoms, and its marks are the means around their 10% and 90% points. Its count includes its share of the bonds, so a formally empty shell has one too.", "Energies are from the Fermi level, and states are counted down to −17 eV. A shell may have gaps between its marks, so its centre is a mean and needn't be a level. Weight in a distant band can pull a mark far out, and the centre too.", "Densities of states are of both spins, and are converged to about 5%, except beside narrow peaks and in dips. Those at the Fermi level are averaged over about 0.1 eV, so beside a steep edge they take in its tail.", "The rest of the states lies in shells that aren't named, such as most elements' outer s, or in no orbital, as between the atoms. Most metals' empty p shells aren't projected on, so their neighbours' counts and shares take in part of that weight.", "These states are calculated without spin–orbit coupling, which would split W 5d.", "The remaining notes are on the crystal's structure and ground state.", "r²SCAN puts the magnetic metals Cr, Fe and Co too low in energy beside many of their compounds, so one that has been made can seem unstable, most of all where that element is among its competing phases.", "r²SCAN can give a metal moments that are too large, or that the real one lacks, and can choose the wrong order."], "structure": {"cell": {"a": 6.177}, "sites": [["W", "4a", 0, 0, 0], ["Mo", "4b", 0.5, 0.5, 0.5], ["Mo", "4c", 0.25, 0.25, 0.25], ["Cr", "4d", 0.75, 0.75, 0.75]], "relaxed_in": "r²SCAN", "starting_structure": "a calculated one from the Open Quantum Materials Database"}, "values": {"filled_shells": {"W 5d": {"electrons_per_atom": 4.8, "centre_eV": -3.01, "lower_mark_eV": -4.8, "upper_mark_eV": -1.2}, "Mo 4d": {"electrons_per_atom": 5.2, "centre_eV": -3.06, "lower_mark_eV": -5.0, "upper_mark_eV": -1.2}, "Cr 3d": {"electrons_per_atom": 5.1, "centre_eV": -2.2, "lower_mark_eV": -4.3, "upper_mark_eV": -0.7}}, "states_at_the_fermi_level_per_eV_per_atom": 0.42, "mean_states_per_eV_per_atom_in_ranges_from_the_fermi_level": {"−1.5 to 0 eV": 0.7, "−0.3 to 0 eV": 0.39, "0 to 0.3 eV": 0.45, "0 to 1.5 eV": 1.11}, "shares_at_the_fermi_level_percent": {"Mo 4d": 41, "Cr 3d": 31, "W 5d": 16, "the rest": 13}, "states_at_the_fermi_level_per_eV_per_atom_of_its_element": {"W 5d": 0.26, "Mo 4d": 0.34, "Cr 3d": 0.52}}, "ground_state": {"method": "r²SCAN", "program": "our DFT code", "energy_above_hull_meV_per_atom": 119, "magnetic_order": "ferromagnetic"}, "notes_on_the_results": {"notes": ["Within 1.5 eV of the Fermi level the density of states, per eV and atom and averaged over about 0.1 eV, is highest (1.92) at +1.20 eV. Within 1.5 eV of the Fermi level it is lowest (0.36) at −0.20 eV."]}, "run_times": {"this_property": ["Our DFT code, r²SCAN single point with density of states (4 atoms, 10×10×10 k-mesh, 18×18×18 k-mesh for the density of states, spin-polarised): 53 s on 4 vCPUs (AMD EPYC)."]}}